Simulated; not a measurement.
{"reaction": "[Zr(OH)₄(H₂O)₂] + CH₃O₃S⁻ + H⁺ ⇌ [Zr(CH₃O₃S)(OH)₃(H₂O)₂] + H₂O", "what": "Exchange of hydroxide, oxide or water for CH₃O₃S⁻, and a proton, to give Zr(IV) with 1 × methanesulfonate, at a net charge of 0", "ligand": {"name": "methanesulfonate", "as_a_neutral_molecule": "CH₄O₃S", "SMILES_without_its_movable_protons,_and_with_its_donors_numbered": "[O-:1]S(C)(=[O:2])=[O:3]"}, "about": "An equilibrium in water at 25 °C and infinite dilution, of the sort that decides what wet etches, cleans and polishes dissolve and keep in solution. A complex here has one central atom, and is given in its lowest form found, with whatever number of bound waters that has. Ions and ligands are crossed to fill series, so many of these species would really precipitate, polymerise or react further, or form too slowly to be seen, and none of that is considered.", "series": ["Exchange of hydroxide, oxide or water for CH₃O₃S⁻, and a proton, to give M(IV) with 1 × methanesulfonate, at a net charge of 0", "Exchange of hydroxide, oxide or water for L, with a charge of −1, and a proton, to give Zr(IV) with 1 × L, at a net charge of 0", "Exchange of hydroxide, oxide or water for CH₃O₃S⁻, and a proton, to give Zr(IV) with n × methanesulfonate, at a net charge of 0", "Exchange of hydroxide, oxide or water for CH₃O₃S⁻, and a proton, to give Zr(IV) with 1 × methanesulfonate, at a net charge of q"], "method": {"solvent": "There are two models of the water, both inside a continuum. The fuller one gives each solute 12 explicit outer waters, beyond any that are bound to its centre. The other has no outer waters. The continuum has no hydrogen bonds, and hydrates small or highly charged ions too weakly, so without outer waters a reaction that neutralises charge is often too favourable by many powers of ten.", "structures": "The learned potential OrbMol-v2, with a cheap continuum and corrections from DFT, searched the number of bound waters, the donors, the protons' places, the shape and the conformation. The lowest forms were then relaxed in B3LYP-D4 by PySCF, in C-PCM water with SMD's radii, with def2-SVP on H to F, def2-TZVP on heavier atoms (less the main groups' f functions), and diffuse functions on N, chalcogens and halogens. They were ranked by their free energy in ωB97M-V, the main method, less 8 kJ/mol for each bound water, which is our estimate of its gain from outer waters. The lowest was given outer waters, as were any close second and any likely form with one or two more bound waters, which may last only among outer ones. The lowest of those was then taken, by that method and the potential's vibrations, or by DFT's own where those were in doubt. It's used in every method. The model with no outer waters uses the form from which that cluster was begun, which needn't be its own lowest. Except under its clusters, a species is described below as it is with no outer waters.", "outer_waters": "The learned potential searched about 250 arrangements of the outer waters on that form, and B3LYP-D4 relaxed the whole of the likeliest cluster in which the solute keeps its protons and ligands. Its vibrations are from one-sided differences of DFT's forces, less the potential's estimate of their anharmonic error. A solute X has the chemical potential of X(H₂O)₁₂, less that of (H₂O)₁₂ at a twelfth of the liquid's concentration. One minimum so stands for the liquid's many arrangements. Bound waters may come off as it relaxes, which leaves more than 12 outer ones, and those further ones are subtracted at water's own chemical potential. The solute's conformation isn't searched again among the waters, so it may keep an inner hydrogen bond that they would really open. A free ligand, or an ion with only water's ligands, usually has the mean of two or three independent searches. Any CCSD(T) value with outer waters is ωB97M-V's, plus what CCSD(T) changes in the reaction without them, in which each proton is for this counted as H₃O⁺ less H₂O. There is none if a species has another form among the waters.", "free_energies": "All methods share the terms for nuclear motion: a rigid rotor with B3LYP-D4's unscaled harmonic vibrations, from differences of its forces, with Grimme's free-rotor entropy for modes under about 100 cm⁻¹. Small imaginary wavenumbers, which waters' nearly free turns often give, count as real. The terms include the spin's multiplicity and the symmetry number, which for a complex and its clusters is that of its donors on the nearest ideal polyhedron, halved if it's chiral and its ligand isn't. A linear complex has the whole molecule's, if that is larger. Other forms, conformers and orbital degeneracy aren't counted. Solutes are at 1 mol/L, and water is the pure liquid.", "stand_ins": "So it searched again, with a closed-shell element standing in for the centre, for the outer waters of [Zr(OH)₄(H₂O)₂], and for the outer waters of [Zr(CH₃O₃S)(OH)₃(H₂O)₂]. DFT relaxed both results with the real element, and the second was taken if it was clearly lower or a new form.", "energies": "Final energies are single points by PySCF, in the def2-TZVPD basis with density fitting, in SMD's continuum of water at 25 °C, with SMD18's radii for Br and I and at least 2 Å for each metal. Elements past Kr have def2's scalar-relativistic core potentials, and there is no other relativity, no spin–orbit coupling and no counterpoise correction. The second continuum is C-PCM, with 1.2 times the van der Waals radii (1.32 Å for H, and at least 2.4 Å for metals) and no surface tensions. The values in a vacuum are on the same structures. There most ions with two or more negative charges don't bind their last electrons, which only the basis holds in. CCSD(T) is a composite estimate of its basis limit in a vacuum, with ωB97M-V's solvation energy added: Hartree–Fock in quadruple zeta, MP2's correlation extrapolated from triple and quadruple zeta (both by PySCF), and Psi4's DLPNO-CCSD(T) less its local MP2 in triple zeta, with its normal cut-offs, but for a tight one on pairs and looser ones on triples. The bases are jun-cc-pV(n+d)Z for H, B to F and Al to Cl, cc-pwCVnZ for the d block, and aug-cc-pwCVnZ less its highest diffuse shell for the heavier p block, with core potentials from Cu on. The d block's outer cores and the heavier p block's d shells are correlated, and other cores are frozen. On 14 small reactions of ours, the local approximation was 0.014 eV (0.6% of their mean size) from canonical CCSD(T) on average, and at most 0.04 eV (3%), and bound every complex a little too weakly. ", "water": "With outer waters, a water molecule's chemical potential is the step from (H₂O)₁₂ to (H₂O)₁₃, by the means of about 16 searches of each. Without them, it's that of one molecule in the continuum, at 55.34 mol/L.", "protons": "With outer waters, the proton's chemical potential is calculated, as the step from (H₂O)₁₂ to H⁺(H₂O)₁₂. Without them it isn't calculated: its hydration free energy is −1112.5 kJ/mol, which Tissandier and colleagues derived from measurements (as given by Kelly, Cramer and Truhlar, J. Phys. Chem. B 111, 408).", "properties": "Charges, spins and Wiberg's bond orders are of ωB97M-V's orbitals in SMD, in intrinsic atomic orbitals that are built on the free atoms' Hartree–Fock orbitals. The frontier levels are that calculation's too, where the lowest empty one is often a diffuse state, and the dipole is about the centre of mass.", "tests": "Of 464 species that were searched again with twice the starts, 13 came out over 14 kJ/mol lower with outer waters, which is 2.5 powers of ten in a constant, and 13 as much higher. The largest fall was 25 kJ/mol. Of 925 searches of outer waters on ions that had several, 1 ended over 25 kJ/mol above their middle one, or the lower of two. Such a stray is left out, but wouldn't be noticed in a complex with a ligand, which nearly always has only one. In 189 reactions with no outer waters, ωB97M-V/def2-QZVPPD was 2.9 kJ/mol from the main method on average (4.2% of their free energies' mean size). In 189 reactions with no outer waters, ωB97M-V by Psi4 was 0.9 kJ/mol from the main method on average (1.3% of their free energies' mean size).", "runs": "The runs below include those on rival forms, whose warnings needn't apply to the forms that are used."}, "results": [{"model": "with 12 outer waters", "equation": "[Zr(OH)₄(H₂O)₂] + CH₃O₃S⁻ + H⁺ ⇌ [Zr(CH₃O₃S)(OH)₃(H₂O)₂] + H₂O", "known_error": "We found too few measured constants of this sort to check it. As a rough guide, this is the check of our binding constants. Against 553 binding constants that were measured, or follow from measured constants, ωB97M-V's values with 12 outer waters were 2.5 powers of ten off on average (50% of their mean size), with a mean error of +1.8.", "scatter": "Independent searches of one solute's outer waters scatter by about 6 kJ/mol, which here is a standard deviation of about 1.3 in the value.", "log₁₀ K of exchange": {"ωB97M-V": 5.1, "PBE0-D3(BJ)": 3.9, "r²SCAN-D4": 2.8, "CCSD(T)": 5.4}, "agreement": "The 4 methods agree in sign, and span 2.6, or 51% of ωB97M-V's value. They share the structures and the model of the water, whose errors aren't in that spread."}, {"model": "with no outer waters", "equation": "[Zr(OH)₄(H₂O)₂] + CH₃O₃S⁻ + H⁺ ⇌ [Zr(CH₃O₃S)(OH)₃(H₂O)₂] + H₂O", "known_error": "We found too few measured constants of this sort to check it. As a rough guide, this is the check of our binding constants. Against 553 binding constants that were measured, or follow from measured constants, ωB97M-V's values with no outer waters were 9.3 powers of ten off on average (185% of their mean size), with a mean error of +9.3.", "log₁₀ K of exchange": {"ωB97M-V": 5.2, "PBE0-D3(BJ)": 8.2, "r²SCAN-D4": 6.9, "LC-ωPBE-D3(BJ)": 8.2, "CCSD(T)": 7.2}, "agreement": "The 5 methods agree in sign, and span 3.0, or 58% of ωB97M-V's value. They share the structures and the model of the water, whose errors aren't in that spread.", "in_another_continuum": {"ωB97M-V in C-PCM": 7.4}}], "free_energy's_parts_kJ_per_mol": {"ωB97M-V energy in a vacuum": -1510.4, "ωB97M-V SMD solvation": 295.9, "the protons' cited hydration": 1112.5, "B3LYP-D4 nuclear motion, with spin and symmetry": 72.1, "total with no outer waters": -29.9, "ωB97M-V change to the model with outer waters": 1.0, "total with 12 outer waters": -28.9}, "species": [{"species": "[Zr(OH)₄(H₂O)₂]", "spin": "singlet", "coordination_number": 6, "shape": "distorted octahedral", "opposite_each_other": ["H₂O and OH", "H₂O and OH", "OH and OH"], "bonds_to_the_centre": [{"donor": "OH", "B3LYP-D4_lengths_Å": [2.015, 2.015, 2.033, 2.061], "ωB97M-V_bond_orders": [0.83, 0.83, 0.79, 0.7]}, {"donor": "H₂O", "B3LYP-D4_lengths_Å": [2.362, 2.386], "ωB97M-V_bond_orders": [0.27, 0.25]}], "ωB97M-V_charges_e": {"Zr": 1.71, "H₂O, on average": 0.15, "OH, on average": -0.51}, "most_positive_proton": {"on": "O", "ωB97M-V_charge_e": 0.434, "B3LYP-D4_bond_length_Å": 0.97}, "ωB97M-V_levels_eV": {"highest filled": -10.62, "lowest empty": 0.563}, "ωB97M-V_dipole_D": 12.21, "ωB97M-V_SMD_solvation_energy_kJ_per_mol": -176.8, "CCSD_T1_diagnostic": 0.0161, "B3LYP-D4_zero_point_energy_kJ_per_mol": 250.1, "symmetry_number": 2, "searched": {"relaxations by the learned potential": 264, "constitutions ranked by DFT": 14, "forms that DFT began to relax": 6}, "other_forms": [{"form": "[Zr(OH)₄(H₂O)]", "spin": "singlet", "shape": "trigonal bipyramidal", "donors": {"OH": 4, "H₂O": 1}, "free_energy_above_it_with_no_outer_waters_kJ_per_mol": {"ωB97M-V": 7.4, "PBE0-D3(BJ)": 0.7, "r²SCAN-D4": 7.3, "LC-ωPBE-D3(BJ)": 3.1}}, {"form": "[Zr(OH)₄(H₂O)₃]", "spin": "singlet", "shape": "capped octahedral", "donors": {"H₂O": 3, "OH": 4}, "free_energy_above_it_with_no_outer_waters_kJ_per_mol": {"ωB97M-V": 27.1, "PBE0-D3(BJ)": 32.0, "r²SCAN-D4": 24.3, "LC-ωPBE-D3(BJ)": 34.2}}], "its_clusters_with_outer_waters": [{"hydrogen_bonds_given_to_the_outer_waters": 7, "hydrogen_bonds_taken_from_them": 5, "ωB97M-V_charge_on_them_e": 0.01, "B3LYP-D4_bonds_to_the_centre_Å": {"OH": [2.018, 2.043, 2.054, 2.1], "H₂O": [2.294, 2.315]}, "ωB97M-V_chemical_potential_less_that_with_no_outer_waters_kJ_per_mol": -18.4}, {"hydrogen_bonds_given_to_the_outer_waters": 7, "hydrogen_bonds_taken_from_them": 4, "ωB97M-V_charge_on_them_e": 0.1, "B3LYP-D4_bonds_to_the_centre_Å": {"OH": [2.018, 2.028, 2.04, 2.074], "H₂O": [2.307, 2.366]}, "ωB97M-V_chemical_potential_less_that_with_no_outer_waters_kJ_per_mol": -4.7}, {"hydrogen_bonds_given_to_the_outer_waters": 8, "hydrogen_bonds_taken_from_them": 7, "ωB97M-V_charge_on_them_e": -0.05, "B3LYP-D4_bonds_to_the_centre_Å": {"OH": [2.003, 2.031, 2.077, 2.115], "H₂O": [2.304, 2.339]}, "ωB97M-V_chemical_potential_less_that_with_no_outer_waters_kJ_per_mol": -9.5}]}, {"species": "CH₃O₃S⁻", "spin": "singlet", "ωB97M-V_most_negative_donor's_charge_e": -1.08, "ωB97M-V_levels_eV": {"highest filled": -9.793, "lowest empty": 1.113}, "ωB97M-V_dipole_D": 5.96, "ωB97M-V_SMD_solvation_energy_kJ_per_mol": -288.1, "CCSD_T1_diagnostic": 0.0158, "B3LYP-D4_zero_point_energy_kJ_per_mol": 131.2, "symmetry_number": 3, "searched": {"relaxations by the learned potential": 132, "constitutions ranked by DFT": 1, "forms that DFT began to relax": 1}, "its_clusters_with_outer_waters": [{"hydrogen_bonds_given_to_the_outer_waters": 0, "hydrogen_bonds_taken_from_them": 5, "ωB97M-V_charge_on_them_e": -0.29, "ωB97M-V_chemical_potential_less_that_with_no_outer_waters_kJ_per_mol": 7.9}, {"hydrogen_bonds_given_to_the_outer_waters": 0, "hydrogen_bonds_taken_from_them": 7, "ωB97M-V_charge_on_them_e": -0.35, "ωB97M-V_chemical_potential_less_that_with_no_outer_waters_kJ_per_mol": 8.9}, {"hydrogen_bonds_given_to_the_outer_waters": 0, "hydrogen_bonds_taken_from_them": 5, "ωB97M-V_charge_on_them_e": -0.28, "ωB97M-V_chemical_potential_less_that_with_no_outer_waters_kJ_per_mol": 6.8}]}, {"species": "[Zr(CH₃O₃S)(OH)₃(H₂O)₂]", "spin": "singlet", "coordination_number": 6, "shape": "distorted octahedral", "opposite_each_other": ["H₂O and OH", "H₂O and OH", "OH and sulfuryl O of CH₃O₃S"], "bonds_to_the_centre": [{"donor": "sulfuryl O of CH₃O₃S", "B3LYP-D4_lengths_Å": [2.215], "ωB97M-V_bond_orders": [0.41]}, {"donor": "OH", "B3LYP-D4_lengths_Å": [1.978, 1.99, 1.994], "ωB97M-V_bond_orders": [0.92, 0.88, 0.88]}, {"donor": "H₂O", "B3LYP-D4_lengths_Å": [2.329, 2.362], "ωB97M-V_bond_orders": [0.3, 0.27]}], "ωB97M-V_charges_e": {"Zr": 1.71, "CH₃O₃S": -0.63, "OH, on average": -0.44, "H₂O, on average": 0.12}, "most_positive_proton": {"on": "O", "ωB97M-V_charge_e": 0.437, "B3LYP-D4_bond_length_Å": 0.971}, "ωB97M-V_levels_eV": {"highest filled": -10.761, "lowest empty": 0.585}, "ωB97M-V_dipole_D": 4.85, "ωB97M-V_SMD_solvation_energy_kJ_per_mol": -138.2, "CCSD_T1_diagnostic": 0.016, "B3LYP-D4_zero_point_energy_kJ_per_mol": 358.1, "symmetry_number": 1, "searched": {"relaxations by the learned potential": 176, "constitutions ranked by DFT": 18, "forms that DFT began to relax": 9}, "other_forms": [{"form": "[Zr(CH₃O₃S)(OH)₃(H₂O)₃]", "spin": "singlet", "shape": "capped octahedral", "donors": {"sulfuryl O of CH₃O₃S": 1, "H₂O": 3, "OH": 3}, "free_energy_above_it_with_no_outer_waters_kJ_per_mol": {"ωB97M-V": 22.2, "PBE0-D3(BJ)": 28.6, "r²SCAN-D4": 21.6, "LC-ωPBE-D3(BJ)": 28.5}}, {"form": "[Zr(CH₃O₃S)(OH)₃(H₂O)]", "spin": "singlet", "shape": "trigonal bipyramidal", "donors": {"sulfuryl O of CH₃O₃S": 1, "H₂O": 1, "OH": 3}, "free_energy_above_it_with_no_outer_waters_kJ_per_mol": {"ωB97M-V": 23.3, "PBE0-D3(BJ)": 16.3, "r²SCAN-D4": 22.7, "LC-ωPBE-D3(BJ)": 18.4}}], "B3LYP-D4_harmonic_wavenumbers_cm⁻¹": "28 46 63 82 99 123 124 135 148 152 158 166 190 194 204 212 229 249 280 294 308 315 338 344 363 386 471 493 499 521 543 560 583 620 675 716 792 975 977 1006 1099 1185 1343 1400 1403 1586 1589 3059 3178 3183 3534 3549 3796 3797 3830 3838 3844", "B3LYP-D4_atoms_Å": "Zr 0.000 0.000 0.000; O -1.600 -0.587 -1.415; S -2.262 -0.046 -2.651; C -3.470 -1.252 -3.087; O -2.943 1.210 -2.346; O -1.287 0.053 -3.737; H -2.955 -2.201 -3.281; H -4.176 -1.350 -2.253; H -3.984 -0.895 -3.991; O -1.215 -0.249 1.556; O -1.068 2.062 -0.436; O 1.445 1.083 0.806; O 0.879 -1.788 -0.083; O 0.916 0.544 -2.071; H -2.120 -0.586 1.599; H 0.469 -2.662 -0.031; H -1.871 2.031 -0.999; H 1.343 1.412 -2.157; H 1.781 1.982 0.688; H 0.353 0.429 -2.868; H -1.300 2.583 0.349", "its_clusters_with_outer_waters": [{"hydrogen_bonds_given_to_the_outer_waters": 5, "hydrogen_bonds_taken_from_them": 5, "ωB97M-V_charge_on_them_e": 0.1, "B3LYP-D4_bonds_to_the_centre_Å": {"sulfuryl O of CH₃O₃S": [2.231], "OH": [1.979, 1.99, 2.029], "H₂O": [2.292, 2.327]}, "ωB97M-V_chemical_potential_less_that_with_no_outer_waters_kJ_per_mol": -4.0}], "the_first_cluster's_B3LYP-D4_atoms_Å": "Zr 0.000 0.000 0.000; O -1.688 -0.657 -1.302; S -2.441 -0.156 -2.494; C -3.536 -1.462 -2.934; O -3.234 1.024 -2.146; O -1.527 0.086 -3.614; H -2.934 -2.347 -3.178; H -4.196 -1.657 -2.079; H -4.114 -1.129 -3.806; O -1.140 -0.170 1.622; O -1.072 2.007 -0.484; O 1.515 1.202 0.616; O 0.935 -1.742 0.096; O 0.857 0.348 -2.096; H -2.104 -0.027 1.802; H 1.788 -1.965 -0.343; H -1.969 1.988 -0.861; H 1.194 1.287 -2.242; H 1.519 2.167 0.427; H 0.243 0.178 -2.836; H -1.068 2.688 0.249; O -3.734 0.364 2.254; H -3.585 1.092 2.902; H -4.153 0.801 1.477; O 1.428 3.944 0.047; H 2.112 4.529 0.406; H 0.618 4.105 0.582; O 1.549 2.854 -2.536; H 0.721 3.029 -3.042; H 1.449 3.319 -1.676; O -4.887 1.588 0.048; H -4.823 2.551 0.145; H -4.323 1.378 -0.726; O -0.883 3.750 1.510; H -0.707 3.117 2.253; H -1.755 4.157 1.710; O 3.930 0.515 -0.443; H 3.051 0.771 -0.058; H 4.021 1.064 -1.236; O -0.780 2.872 -4.053; H -1.067 1.944 -3.938; H -1.514 3.399 -3.702; O -0.449 1.824 3.401; H 0.524 1.754 3.534; H -0.660 1.067 2.799; O 3.439 -2.112 -1.062; H 3.370 -2.201 -2.025; H 3.679 -1.162 -0.910; O -3.119 2.461 4.009; H -3.272 3.238 3.432; H -2.152 2.314 3.967; O 2.282 1.335 3.230; H 2.081 1.250 2.262; H 2.895 2.083 3.293; O -3.446 4.603 2.176; H -4.118 4.438 1.494; H -3.628 5.501 2.497"}], "run_times": ["a search by a learned potential (OrbMol-v2, with a cheap continuum), with single points by B3LYP-D4 in C-PCM water in PySCF, 3 runs (3 to 21 atoms): 18 to 189 s each on 8 vCPUs (AMD EPYC, Intel Xeon).", "relaxation of the likeliest forms by B3LYP-D4 in C-PCM water, in PySCF (18 atoms): 296 s on 8 vCPUs (Intel Xeon).", "a search by a learned potential (OrbMol-v2, with a cheap continuum), with single points and forces by B3LYP-D4 in C-PCM water in PySCF, 2 runs (21 to 27 atoms): 198 to 589 s each on 8 vCPUs (AMD EPYC, Intel Xeon).", "relaxation of the likeliest forms by B3LYP-D4 in C-PCM water, in PySCF, 2 runs (3 to 8 atoms): 17 to 27 s each on 4 vCPUs (AMD EPYC, Intel Xeon).", "vibrations by B3LYP-D4 in C-PCM water, in PySCF, 3 runs (3 to 12 atoms): 5 to 289 s each on 4 vCPUs (AMD EPYC, Intel Xeon).", "def2-TZVPD single points in PySCF, in four functionals in SMD water, and in ωB97M-V also in C-PCM and a vacuum, 10 runs (3 to 24 atoms): 11 to 943 s each on 4 vCPUs (AMD EPYC, Intel Xeon).", "vibrations by B3LYP-D4 in C-PCM water, in PySCF, 5 runs (15 to 24 atoms): 212 to 674 s each on 16 vCPUs (AMD EPYC).", "a search for forms with more bound waters by a learned potential (OrbMol-v2, with a cheap continuum), with single points by B3LYP-D4 in C-PCM water in PySCF, 2 runs (21 to 27 atoms): 81 to 114 s each on 8 vCPUs (Intel Xeon).", "a search of outer waters by a learned potential (OrbMol-v2, with a cheap continuum), 7 runs (44 to 57 atoms): 752 to 985 s each on 32 vCPUs (AMD EPYC).", "relaxation with outer waters by B3LYP-D4 in C-PCM water, in PySCF, 11 runs (44 to 57 atoms): 494 to 1,602 s each on 16 vCPUs (AMD EPYC, Intel Xeon).", "a search of outer waters by a learned potential (OrbMol-v2, with a cheap continuum), with a closed-shell stand-in for the centre, 4 runs (51 to 57 atoms): 748 to 1,561 s each on 32 vCPUs (AMD EPYC, Intel Xeon).", "vibrations with outer waters by B3LYP-D4 in C-PCM water, in PySCF, 12 runs (44 to 57 atoms): 1,268 to 2,595 s each on 32 vCPUs (AMD EPYC, Intel Xeon).", "def2-TZVPD single points in PySCF, in three functionals in SMD water, 6 runs (44 to 51 atoms): 560 to 1,027 s each on 16 vCPUs (AMD EPYC, Intel Xeon).", "relaxation of the likeliest forms by B3LYP-D4 in C-PCM water, in PySCF (27 atoms): 1,046 s on 16 vCPUs (AMD EPYC).", "def2-TZVPD single points in PySCF, in three functionals in SMD water (57 atoms): 1,266 s on 32 vCPUs (Intel Xeon)."]}